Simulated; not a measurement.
{"formula": "La6Sn2C", "space_group": "Fm-3m", "property": "magnetic ground state among collinear orders", "method": {"name": "r²SCAN", "program": "dft", "known_error": "On metals with no moment on V to Ni or in an f shell in our tests, it told rightly whether a magnet has a net moment or is an antiferromagnet in 4 of 7, gave moments to 7 of 18 that have no magnetic order, and made weak magnets' moments several times too large. Its competing phases and elements may have used any of our builds. Put on one zero, their energies agreed within 0.13 meV per atom in nine of ten, but about one magnetic run in fifty ended in another state."}, "notes": ["The moments are spins alone, and a site's is that within a sphere whose radius is about 0.4 of its atom's shortest bond.", "The values leave out spin–orbit coupling."], "caution": "Some of these results are doubtful; see the notes after them.", "structure": {"cell": {"a": 10.265}, "sites": [["La", "24e", 0.2459, 0, 0], ["Sn", "8c", 0.25, 0.25, 0.25], ["C", "4a", 0, 0, 0]], "relaxed_in": "r²SCAN", "starting_structure": "a calculated one from the Alexandria database"}, "values": {"magnetic_order": "antiferromagnetic", "kind_of_order_is_decided_in_this_method": true, "net_moment_μB_per_formula_unit": 0.0, "site_moments_μB": {"La": [0.09, -0.09]}, "list_of_orders": [{"order": "the ground state's order", "energy_meV_per_magnetic_atom": -5.7}, {"order": "parallel spins", "energy_meV_per_magnetic_atom": 0}, {"order": "no moments", "energy_meV_per_magnetic_atom": 15.9}]}, "ground_state": {"method": "r²SCAN", "program": "dft", "energy_above_hull_meV_per_atom": 12}, "notes_on_the_results": {"notes": ["By their coarse meshes of k-points, the list's energies can be several meV off.", "Spins are opposed in half of the La–La pairs at 3.57 Å and in none at 3.69 Å. The spins form (111) layers 3.0 Å apart, two up and two down. DFT often gives a metal weak moments that the real one lacks, so this one's may not be real.", "This is the lowest state found from seven collinear starts. The list's distances and energies, per La, are from rougher runs with fewer k-points, on the structure relaxed from parallel spins. With the two compared states relaxed and with the full k-points, this state lies 5.5 meV per La below parallel spins. Most of the moment lies outside the spheres of the atoms that count as magnetic, so these energies aren't couplings between those atoms' spins.", "In its magnetic order, a distortion shifts atoms by up to 0.02 Å, which is averaged out in the structure that is given.", "Spin–orbit coupling's changes are from two runs, with it and without it. The run with it is a repeat from larger moments, since a first one ended in another state. The run without it has the ground state's energy to within 3 meV per atom, and no repeat with it ended clearly lower, though a few starts can't rule out a lower state. The first runs, with the coupling and without it, were on the DFT code, and the repeats on 0.2.0."]}}